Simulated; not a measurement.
{"formula": "C16H18Cu3N2O18P4", "space_group": "P-1", "property": "orbital make-up of the electronic states", "method": {"name": "r²SCAN+rVV10, with Löwdin's projections of the states", "program": "our DFT code", "known_error": "In our tests on 61 crystals, our DFT code and VASP agreed within 0.05 eV on a centre and 1 point on a share nine times in ten, but another choice of orbitals often changes a share by 10 to 60% of itself, and typically moves a centre by 0.1 eV, or by 0.3 for an early metal's d and 0.7 for a metal's p."}, "notes": ["Our DFT code projects the states on free atoms' orbitals, made orthogonal by Löwdin's method, and our own script averages over energy, so counts and shares are approximate.", "A shell's centre is the mean energy of the middle 80% of its filled states, over all its element's atoms, and its marks are the means around their 10% and 90% points. Its count includes its share of the bonds, so a formally empty shell has one too.", "Energies are from the valence-band top, and states are counted down to −12 eV. A shell may have gaps between its marks, so its centre is a mean and needn't be a level. Weight in a distant band can pull a mark far out, and the centre too.", "The shares of the highest filled and the lowest empty state are means over any states that are degenerate with them. Those within 0.3 eV can differ, since a flatter band nearby can outweigh that state.", "The rest of the states lies in shells that aren't named, such as most elements' outer s, or in no orbital, as between the atoms. Most metals' empty p shells aren't projected on, so their neighbours' counts and shares take in part of that weight.", "The remaining notes are on the crystal's structure and ground state.", "r²SCAN binds monovalent Cu in oxides too weakly against divalent Cu and the metal, by about 0.1 eV for each Cu atom in our test against measurement. So it makes Cu₂O unstable against CuO and Cu, though the real one is stable.", "Without a U, the gap in r²SCAN+rVV10 of a compound with moments on an open d shell can be several times too narrow.", "r²SCAN+rVV10 can choose the wrong magnetic order, or give one to a crystal that really has none."], "caution": "Some of these results are doubtful; see the notes after them.", "values": {"filled_shells": {"N 2p": {"electrons_per_atom": 3.4, "centre_eV": -7.0, "lower_mark_eV": -11.2, "upper_mark_eV": -2.7}, "H 1s": {"electrons_per_atom": 0.6, "centre_eV": -6.34, "lower_mark_eV": -10.1, "upper_mark_eV": -3.4}, "Cu 3d": {"electrons_per_atom": 9.2, "centre_eV": -1.9, "lower_mark_eV": -4.5, "upper_mark_eV": -0.5}, "C 2p": {"electrons_per_atom": 2.7, "centre_eV": -5.32, "lower_mark_eV": -9.9, "upper_mark_eV": -1.6}, "P 3p": {"electrons_per_atom": 1.3, "centre_eV": -5.83, "lower_mark_eV": -8.9, "upper_mark_eV": -2.4}, "O 2p": {"electrons_per_atom": 4.9, "centre_eV": -3.71, "lower_mark_eV": -7.7, "upper_mark_eV": -1.0}}, "shares_within_0.3_eV_of_the_valence_band_top_percent": {"Cu 3d": 50, "O 2p": 43, "C 2p": 2, "P 3p": 1, "the rest": 4}, "shares_within_0.3_eV_of_the_conduction_band_bottom_percent": {"Cu 3d": 65, "O 2p": 28, "P 3p": 1, "C 2p": 1, "the rest": 6}, "shares_of_the_highest_filled_state_percent": {"Cu 3d": 57, "O 2p": 35, "C 2p": 3, "P 3p": 1, "the rest": 5}, "shares_of_the_lowest_empty_state_percent": {"Cu 3d": 65, "O 2p": 26, "P 3p": 2, "the rest": 7}}, "structure": {"cell": {"a": 8.286, "b": 8.754, "c": 9.615, "alpha": 109.36, "beta": 100.13, "gamma": 108.46}, "sites": [["N", "2i", 0.2433, 0.5332, 0.1084], ["H", "2i", 0.1286, 0.5056, 0.6126], ["H", "2i", 0.1528, 0.8949, 0.4765], ["H", "2i", 0.157, 0.4098, 0.0922], ["H", "2i", 0.2098, 0.6483, 0.3216], ["H", "2i", 0.2823, 0.43, 0.8956], ["H", "2i", 0.3506, 0.9708, 0.922], ["H", "2i", 0.4236, 0.8638, 0.7698], ["H", "2i", 0.4246, 0.9504, 0.3728], ["H", "2i", 0.4918, 0.2824, 0.0644], ["Cu", "1a", 0, 0, 0], ["Cu", "2i", 0.2739, 0.2444, 0.5227], ["C", "2i", 0.1905, 0.9022, 0.6897], ["C", "2i", 0.279, 0.673, 0.2406], ["C", "2i", 0.3214, 0.5483, 0], ["C", "2i", 0.3735, 0.9663, 0.8126], ["C", "2i", 0.4002, 0.8379, 0.2682], ["C", "2i", 0.4459, 0.71, 0.0244], ["C", "2i", 0.4842, 0.4402, 0.4154], ["C", "2i", 0.4897, 0.8584, 0.1605], ["P", "2i", 0.0328, 0.7084, 0.7029], ["P", "2i", 0.0955, 0.071, 0.7282], ["O", "2i", 0.0097, 0.2262, 0.1457], ["O", "2i", 0.0992, 0.0119, 0.3765], ["O", "2i", 0.1131, 0.1374, 0.9009], ["O", "2i", 0.1248, 0.3898, 0.4444], ["O", "2i", 0.1327, 0.5864, 0.7173], ["O", "2i", 0.2098, 0.2228, 0.6979], ["O", "2i", 0.2139, 0.8502, 0.5409], ["O", "2i", 0.3979, 0.2768, 0.3704], ["O", "2i", 0.4527, 0.4846, 0.6654]], "relaxed_in": "r²SCAN+rVV10", "starting_structure": "a measured one from the Crystallography Open Database"}, "ground_state": {"method": "r²SCAN+rVV10", "program": "our DFT code", "energy_above_hull_meV_per_atom": 210, "magnetic_order": "antiferromagnetic"}, "notes_on_the_results": {"notes": ["What a shell has below the lowest energy that is counted, as in the 2s bands of N, O and F, is left out, so its count can be short. That limit may run through a band here, so the marks and centres of N 2p and H 1s may depend on it.", "The remaining notes are on the crystal's structure and ground state.", "Its volume ends 5% smaller than in the measured structure from which it began. The calculation leaves out thermal and zero-point expansion."]}, "run_times": {"this_property": ["Our DFT code, r²SCAN+rVV10 single point with density of states (122 atoms, 36 k-points, 196-point k-mesh for the density of states, spin-polarised): 17 min on 16 vCPUs (AMD EPYC)."]}}